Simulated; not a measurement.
{"formula": "BeSiN2", "space_group": "Pna2_1", "property": "relaxed structure and ground state", "method": {"name": "SCAN", "program": "VASP 6.6.1", "in_general": "The crystal is relaxed with density functional theory in VASP, a plane-wave PAW code, using SCAN, a meta-GGA functional, with spin. DFT starts from a learned potential's guess (PET-MAD or PET-OMat) where that lies near the starting structure, and from the starting structure too where the guess goes far. A few collinear magnetic orders are tried wherever a moment survives, and the relaxation keeps the starting symmetry unless such an order lowers it. All this is at 0 K, for perfectly ordered crystals, without zero-point energy, spin–orbit coupling, a Hubbard U or long-range dispersion forces. VASP gives the energies, forces and stresses, and our own optimiser moves the atoms and the cell, with the stress corrected for the finite cutoff."}, "structure": {"cell": {"a": 4.963, "b": 5.733, "c": 4.667}, "sites": [["Be", "4a", 0.0828, 0.1253, 0], ["Si", "4a", 0.085, 0.625, -0.0003], ["N", "4a", 0.0848, 0.1282, 0.3797], ["N", "4a", 0.0791, 0.622, 0.3739]], "relaxed_in": "SCAN", "starting_structure": "a measured one from the Crystallography Open Database", "before_relaxation": {"space_group": "Pna2_1", "cell": {"a": 4.977, "b": 5.747, "c": 4.674}, "sites": [["Be", "4a", 0.083, 0.125, 0], ["Si", "4a", 0.083, 0.625, 0], ["N", "4a", 0.083, 0.125, 0.376], ["N", "4a", 0.083, 0.625, 0.376]]}}, "values": {"volume_Å3_per_atom": 8.3, "density_g_per_cm3": 3.26, "formation_energy_eV_per_atom": -1.423, "band_gap_eV": 5.81, "least_direct_gap_eV": 5.97, "magnetic_order": "none"}, "measured": ["Measured at an unlisted temperature: a = 4.977 Å, b = 5.747 Å and c = 4.674 Å (Eckerlin, Zeitschrift für anorganische und allgemeine Chemie 353, 225, 1967; COD 1535904). The relaxed volume is 0.7% smaller. In the measured cell, the relaxed fractional coordinates put every atom within 0.03 Å of its measured place."], "notes_on_the_results": {"notes": ["Relaxed BeSiN₂: space group Pna2_1, 16 atoms in the primitive cell, 8.30 Å³ per atom, 3.26 g/cm³", "Neighbours: Be has 4 N (1 at 1.76, 2 at 1.77 and 1 at 1.78 Å) [BeN₄ tetrahedron]. Si has 4 N (1 at 1.73, 2 at 1.74 and 1 at 1.75 Å) [SiN₄ tetrahedron]. N1 has 2 Si at 1.73 and 1.74 Å and 2 Be at 1.77 Å. N2 has 2 Si at 1.74 and 1.75 Å and 2 Be at 1.76 and 1.78 Å. The shortest Be–Si distance is 2.86 Å, Be–Be 2.86 Å and Si–Si 2.87 Å.", "Formation energy: −1.423 eV per atom, from hcp Be (space group P6_3/mmc), Si (space group Fd-3m) and N₂ molecules.", "Magnetism: no moments survive from a start with parallel spins.", "Band gap (SCAN): 5.81 eV, indirect, from Γ to a point near k = (0, 0.35, 0). The least direct gap is 5.97 eV, at a point near k = (0, 0.28, 0). Here k is in the reciprocal axes of the conventional cell."]}, "run_times": {"this_calculation": ["VASP, SCAN single point, 2 runs (16 atoms): 2.9 min (36 k-points, spin-polarised, light settings) and 3.3 min (150 k-points) on 4 vCPUs (AMD EPYC).", "The learned potential PET-OMat, finite-difference Hessian to precondition DFT's relaxation (16 atoms): 13 s on 4 vCPUs (Intel Xeon).", "VASP, SCAN relaxation (16 atoms, 36 k-points, 3 steps): 1.9 min on 16 vCPUs (AMD EPYC).", "VASP, SCAN single point with band energies (16 atoms, 72 k-points, bands at 133 k-points): 3.9 min on 16 vCPUs (AMD EPYC).", "Together these used 2.0 vCPU-hours."]}}